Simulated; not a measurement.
{"formula": "NdPO4", "space_group": "P2_1/c", "property": "relaxed structure and ground state", "method": {"name": "rev-vdW-DF2", "program": "VASP 6.6.1", "in_general": "The crystal is relaxed with density functional theory in VASP, a plane-wave PAW code, using rev-vdW-DF2, a nonlocal van der Waals functional, with spin. DFT starts from a learned potential's guess (PET-MAD or PET-OMat) where that lies near the starting structure, and from the starting structure too where the guess goes far. A few collinear magnetic orders are tried wherever a moment survives, and the relaxation keeps the starting symmetry unless such an order lowers it. All this is at 0 K, for perfectly ordered crystals, without zero-point energy, spin–orbit coupling or a Hubbard U. VASP gives the energies, forces and stresses, and our own optimiser moves the atoms and the cell, with the stress corrected for the finite cutoff.", "caveats": ["Holding 4f in the core can leave false steps in formation energy against La and Lu, which keep it in the valence. We haven't measured them in rev-vdW-DF2. A frozen 4f shell overstates the lanthanides' contraction. In our r²SCAN tests against measured cells, insulators' volumes were typically 2% too large with Pr or Nd and 1 to 2% too small with Dy to Tm, against 0.5% too large with Y, La or Lu.", "Our PAW files hold the 4f electrons of Nd in the core, as those of a trivalent ion, so its 4f moments and levels are left out unless a method treats that shell by name."]}, "notes": ["Nd is calculated as trivalent, with its 4f electrons held in the core, so their moment and levels are left out.", "Holding 4f in the core can leave false steps in formation energy against La and Lu, which keep it in the valence. We haven't measured them in rev-vdW-DF2. A frozen 4f shell overstates the lanthanides' contraction. In our r²SCAN tests against measured cells, insulators' volumes were typically 2% too large with Pr or Nd and 1 to 2% too small with Dy to Tm, against 0.5% too large with Y, La or Lu."], "structure": {"cell": {"a": 6.421, "b": 6.986, "c": 8.159, "beta": 126.25}, "sites": [["Nd", "4e", 0.1819, 0.1573, 0.2815], ["P", "4e", 0.3105, 0.6623, 0.1972], ["O", "4e", 0.117, 0.6664, 0.618], ["O", "4e", 0.1911, 0.5044, 0.2511], ["O", "4e", 0.3368, 0.605, 0.0264], ["O", "4e", 0.4101, 0.2122, 0.1236]], "relaxed_in": "rev-vdW-DF2", "starting_structure": "a measured one from the Crystallography Open Database", "before_relaxation": {"space_group": "P2_1/c", "cell": {"a": 6.405, "b": 6.95, "c": 8.123, "beta": 126.33}, "sites": [["Nd", "4e", 0.1823, 0.1581, 0.2818], ["P", "4e", 0.309, 0.6626, 0.1963], ["O", "4e", 0.1172, 0.6669, 0.6185], ["O", "4e", 0.1928, 0.5046, 0.2498], ["O", "4e", 0.3326, 0.604, 0.0253], ["O", "4e", 0.4122, 0.2153, 0.1249]]}}, "values": {"volume_Å3_per_atom": 12.3, "density_g_per_cm3": 5.38, "formation_energy_eV_per_atom": -3.128, "band_gap_eV": 5.75, "least_direct_gap_eV": 5.82, "magnetic_order_without_4f_moments": "none"}, "measured": ["Measured at an unlisted temperature: a = 6.405 Å, b = 6.950 Å, c = 8.123 Å and β = 126.33° (Ni et al., American Mineralogist 80, 21, 1995; COD 9001650). The relaxed volume is 1.3% larger. In the measured cell, the relaxed fractional coordinates put every atom within 0.03 Å of its measured place."], "notes_on_the_results": {"notes": ["Relaxed NdPO₄: space group P2_1/c, 24 atoms in the primitive cell, 12.30 Å³ per atom, 5.38 g/cm³", "Neighbours: Nd has 9 O at 2.43 to 2.78 Å [1 more O at 3.20 Å]. P has 4 O (1 at 1.54, 2 at 1.55 and 1 at 1.56 Å). O1 has 1 P at 1.56 Å and 3 Nd (1 at 2.53, 1 at 2.63 and 1 at 2.78 Å). O2 has 1 P at 1.55 Å and 2 Nd at 2.44 and 2.49 Å. O3 has 1 P at 1.55 Å and 2 Nd at 2.45 and 2.53 Å. O4 has 1 P at 1.54 Å and 2 Nd at 2.43 and 2.49 Å.", "Formation energy: −3.128 eV per atom, from double hcp Nd (space group P6_3/mmc), black P (space group Cmce; measured enthalpies start from red P or else from white P, which lies higher) and O₂ molecules.", "Magnetism: no moments survive from a start with parallel spins. Nd's 4f moment is left out, since its 4f electrons are held in the core.", "Band gap (rev-vdW-DF2): 5.75 eV, indirect, from the zone-boundary point k = (0.5, 0, 0) to Γ. The least direct gap is 5.82 eV, at Γ. Here k is in the reciprocal axes of the conventional cell."]}, "run_times": {"this_calculation": ["The learned potential PET-OMat, first guess at the structure, which DFT may not use (24 atoms): 10 s on 4 vCPUs (Intel Xeon).", "VASP, rev-vdW-DF2 single point, 2 runs (24 atoms): 61 s (3×3×3 k-mesh, spin-polarised, light settings) and 84 s (72 k-points) on 32 vCPUs.", "The learned potential PET-OMat, finite-difference Hessian to precondition DFT's relaxation (24 atoms): 16 s on 4 vCPUs (AMD EPYC).", "VASP, rev-vdW-DF2 relaxation (24 atoms, 3×3×3 k-mesh, 3 steps): 2.3 min on 32 vCPUs (Intel Xeon).", "VASP, rev-vdW-DF2 single point with band energies (24 atoms, 36 k-points, bands at 108 k-points): 2.4 min on 32 vCPUs (AMD EPYC).", "Together these used 3.8 vCPU-hours."]}}